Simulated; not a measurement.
{"formula": "CsAgMgTe2", "space_group": "I-4m2", "property": "refractive index and optical absorption", "method": {"name": "r²SCAN+rVV10 by independent particles, moved to HSE06's gap, without excitons, local fields, phonons or spin–orbit coupling", "program": "dft", "known_error": "In our tests on 54 crystals with direct gaps over 1.2 eV, it missed the refractive index measured below the gap by 3% on average, while Abbe numbers were about a quarter too high, and absorption near the edge was often only half the measured."}, "notes": ["If p, d or f levels of Te form a band edge, spin–orbit coupling mixes them, which can shrink the spread between polarisations.", "The onsets share the error of HSE06's gap. In our tests on 80 compounds of Cu or Ag, HSE06 missed the measured gap by 0.35 eV on average, and was usually too narrow.", "The remaining notes are on the crystal's structure and ground state.", "r²SCAN+rVV10 puts Cu's and Ag's filled d levels too high, so such a compound's gap is typically 0.6 to 1.1 eV too narrow, and can close.", "With spin–orbit coupling a gap in r²SCAN+rVV10 is usually too narrow, so it needn't be nearer the real one than the gap without."], "caution": "Some of these results are doubtful; see the notes after them.", "structure": {"cell": {"a": 4.568, "c": 15.754}, "sites": [["Cs", "2a", 0, 0, 0], ["Ag", "2c", 0, 0.5, 0.25], ["Mg", "2d", 0, 0.5, 0.75], ["Te", "4e", 0, 0, 0.3583]], "relaxed_in": "r²SCAN+rVV10", "starting_structure": "a guess, made by putting other elements into another crystal's structure, and relaxing or resizing it with learned potentials"}, "values": {"refractive_index_at_long_wavelengths": 2.41, "electronic_permittivity": 5.82, "refractive_index_at_589_nm": 2.61, "refractive_index_at_589_nm_by_polarisation": {"across c": 2.61, "along c": 2.59}, "birefringence_at_long_wavelengths": 0.01, "birefringence_at_589_nm": 0.019, "abbe_number": null, "onset_of_direct_absorption_at_1_per_μm_eV": 2.63, "onset_above_band_gap_eV": 0.07, "onset_of_direct_absorption_at_10_per_μm_eV": 3.45, "direct_absorption_at_589_nm_per_μm": 0, "efficiency_of_an_ideal_solar_cell_0.5_μm_thick_by_direct_absorption_percent": 9.7}, "ground_state": {"method": "r²SCAN+rVV10", "program": "dft", "energy_above_hull_meV_per_atom": 0, "magnetic_order": "none"}, "notes_on_the_results": {"notes": ["Every transition is moved up by 0.32 eV, which makes the least direct gap 2.56 eV, as in HSE06. That is also its band gap.", "The transition across r²SCAN+rVV10's least direct gap, at Γ, is allowed: its Kane energy 2|p|²/m is 4.76 eV, as a mean over polarisations (7.1 across c and 0.00 along c). That is summed over the 2 transitions within about 0.03 eV of the lowest. Another strong transition lies only 0.14 eV higher, and isn't counted.", "Some polarisation reaches 1 per μm at 2.60 eV, and at 2.72 eV all of them do, a spread of 0.12 eV. By axis, it is first reached at 2.60 eV across c and 2.72 eV along c.", "Up to 10 eV, the mean ε₂, smoothed by 0.1 eV, has a peak of 13 at 4.8 eV.", "The mean index rises by 0.2131 from 656 to 486 nm, for an Abbe number of 7.5, which doesn't count, since the crystal absorbs at or near those wavelengths.", "Sunlight (AM1.5G) offers 5.5 mA/cm² above the band gap of 2.56 eV, of which a film 500 nm thick on a mirror, with no reflection at its front, absorbs 4.7. With only the radiative loss of a perfect absorber with that gap, a film's efficiency would be 9.7%.", "Spin–orbit coupling, which is left out, narrows the least direct gap by 0.24 eV, and may move the onsets by as much."]}, "run_times": {"this_property": ["HSE06 single point with band energies (5 atoms, 75 k-points, bands at 4 k-points): 20 s on 16 vCPUs (Intel Xeon).", "r²SCAN+rVV10 single point with independent-particle optics (5 atoms, 100 k-points, 50-point k-mesh for the optics, 64 bands, k·p interpolation between the k-points): 31 s on 4 vCPUs (Intel Xeon).", "r²SCAN+rVV10 single point with independent-particle optics (5 atoms, 100 k-points, 1 k-point for the optics, 11 empty bands): 19 s on 4 vCPUs (Intel Xeon).", "Together these used 8.7 vCPU-minutes."]}}